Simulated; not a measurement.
{"formula": "Ca2Ir3Al9", "space_group": "C2/c", "property": "Bader charges", "method": {"name": "r²SCAN, with Bader's analysis of the density", "program": "our DFT code", "known_error": "In our tests on over 100 crystals, our DFT code's and VASP's mean charges of an element differed by 0.01 e in the median, and by about 0.3 e at most, in perchlorates, where our DFT code's match a calculation with all the electrons."}, "notes": ["Sites are numbered by element in the order of the structure's list, and are given only where an element's atoms differ by 0.05 e or more.", "A Bader charge is not an oxidation state: in a salt it's usually smaller, and in an alloy it also counts how the atoms share the space.", "Our own script averages the atoms' charges, and gives any maximum of the density on a bond between two like atoms of a non-metal or metalloid to those atoms.", "Electrons between the atoms, as in an electride, count as an atom's unless the density has a maximum there.", "The values leave out spin–orbit coupling."], "values": {"mean_charges_e": {"Ca": 1.31, "Ir": -4.95, "Al": 1.36}, "charges_of_unlike_sites_e": {"Al1": 0.93, "Al2": 1.56, "Al3": 1.61, "Al4": 0.92, "Al5": 1.57}, "mean_basin_volumes_Å3": {"Ca": 13.0, "Ir": 39.9, "Al": 10.1}}, "structure": {"cell": {"a": 13.059, "b": 7.494, "c": 10.579, "beta": 114.19}, "sites": [["Ca", "8f", 0.1685, 0.0833, 0.2493], ["Ir", "4c", 0.25, 0.25, 0], ["Ir", "8f", 0.0861, 0.2422, 0.5004], ["Al", "4e", 0, 0.3712, 0.25], ["Al", "8f", 0.0606, 0.0866, 0.9312], ["Al", "8f", 0.099, 0.4171, 0.052], ["Al", "8f", 0.1035, 0.3144, 0.7483], ["Al", "8f", 0.2259, 0.4182, 0.4342]], "relaxed_in": "r²SCAN", "starting_structure": "a calculated one from the Alexandria database"}, "ground_state": {"method": "r²SCAN", "program": "our DFT code", "energy_above_hull_meV_per_atom": 0, "magnetic_order": "none"}, "run_times": {"this_property": ["Our DFT code, r²SCAN single point with Bader charges (28 atoms, 200 k-points): 53 s on 16 vCPUs (Intel Xeon)."]}}